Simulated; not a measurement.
{"material": "amorphous Ga₂O₃", "defect": "W in place of Ga", "method": "These results are calculated by density functional theory, in the hybrid HSE06 unless a key names another functional. The film is modelled by 6 periodic cells, with no surface, which were chosen from 8 for a low energy and a wide gap. First the learned potential PET-MAD-S 1.6 quenched them from the melt at about 50 K/ps, with springs to keep hot anions from pairing. r²SCAN then aged each by keeping whichever of over 100 local disturbances lowered it, and r²SCAN+rVV10 relaxed it to zero stress. Plain r²SCAN then relaxed its atoms once more. Each site is a random Ga atom of a cell. The film only relaxes about the defect, and isn't melted or annealed with it, so an impurity that was there during growth may be bonded otherwise. Our plane-wave PAW DFT code relaxed each charge at fixed volume and spin, first in r²SCAN (500 eV) from distorted starts and from the neighbouring charges' structures, and then in HSE06 (450 eV) from the best of those, at the k-point (¼, ¼, ¼), with Γ too for the band edges. Spin–orbit coupling and zero-point motion are left out. Charged cells have Kumagai and Oba's correction, and vertical levels that of Gake et al., both in our own code, with the film's dielectric constants from perturbation theory in r²SCAN, at Γ in one to three of its cells.", "known_error": "In our tests, mostly on vacancies, H and main-group guests in oxides and nitrides, a site's thermodynamic level in HSE06 moved by 0.05 eV in VASP at the same structures (root mean square), by 0.2 in a cell four times as large, and by 0.2 with 60% more starts, which moved a mean of six sites by 0.1. Most hardly moved, and a few by 1 eV or more. Those starts moved HSE06's vertical levels by 0.4 eV, and formation energies in both HSE06 and r²SCAN by 0.2, apart from two sites in Si₃N₄. Where we compared them, HSE06's gaps of such cells lay from about 1.5 eV under measured ones (SiO₂ and AlN) to about 1 over (Nb₂O₅), so whether a level near an edge is in a real film's gap isn't settled.", "check_against_measurements": "In HSE06, eleven vertical levels in amorphous oxides were 0.9 eV from measured absorption, photoemission and detrapping energies (root mean square), which misses our bar of 0.6, though an absorption also has the attraction that these leave out. The error in a change was 1.2 eV, against 2.1 for predicting none. HSE06's thermodynamic levels in two silicate glasses failed against redox potentials in melts: under 80% of pairs were in order, and changes were worse than predicting none. A melt compensates each charge and these cells don't, and the errors follow the defect's charge, by about 1 eV for each unit.", "definitions": "A level is the Fermi level at which two relaxed charges are equal in energy, whatever barrier lies between them. A vertical level keeps the atoms of its first charge, and has no attraction between electron and hole. Each method's edges are its own highest filled and lowest empty levels of the same cell with nothing added. They can be tail states, and they and the film's own traps can lie on the miscoordinated atoms that a fast quench leaves. U is the level at which a charge gains an electron less that at which it loses one. It is given only at sites where every carrier is on or beside the defect, and the spin on the W changes in both steps with no bond between anions made or broken, so its mean needn't be the difference of the mean levels. A carrier counts as spread if under about half of it lies in a sphere of 15 atoms' volume. So small a cell can't hold a shallow, hydrogen-like state. A state with no unpaired electron is spin-restricted. Each method has its own state of each charge, which is the lowest that it found, except that one with a spread carrier has to be 0.7 eV lower to count, and one with a carrier trapped elsewhere 0.5 eV. Charges that weren't tried can be lower, as the film itself can trap further carriers. A bond is any contact within 0.45 Å of the covalent radii's sum that no third atom bridges at over 80°. Formation energies have the Fermi level at the method's own valence edge, and exchange atoms with bcc W and α-Ga. They leave out what the glass itself gained, where undoing the defect shows a gain. If the W held all the change, its formal valence would be the charge plus 3. An atom's spin or share is that in its Voronoi cell.", "charges_tried": ["+3", "+2", "+1", "0", "−1"], "site": "5 of 6", "place_angstrom": [7.49, 9.39, 2.06], "bonds_of_the_Ga_that_was_there_in_r2scan": "O at 1.91, O at 1.92, O at 1.95, O at 1.98, O at 2.00, O at 2.14 Å", "the_host_cells_atoms_by_number_of_bonds_in_r2scan": {"Ga": {"4": 17, "5": 22, "6": 3}, "O": {"2": 1, "3": 54, "4": 8}}, "structure_before_relaxing_made_from_the_r2scan_host": {"lattice_angstrom": [[10.882, 0.037, -0.084], [0.038, 10.499, -0.013], [-0.081, -0.012, 10.532]], "positions_angstrom": {"Ga1": [6.39, 2.27, 8.42], "Ga2": [7.03, 3.82, 4.78], "Ga3": [2.25, 4.35, 4.91], "Ga4": [0.13, 8.71, 8.74], "Ga5": [3.5, 2.39, 10.21], "Ga6": [4.71, 9.32, 2.86], "Ga7": [4.74, 5.57, 3.38], "Ga8": [6.81, 8.85, 5.44], "Ga9": [9.65, 9.71, 4.56], "Ga10": [5.75, 0.45, 0.28], "Ga11": [3.3, 2.16, 6.96], "Ga12": [8.71, 1.4, 6.09], "Ga13": [9.72, 4.22, 1.78], "Ga14": [6.18, 3.78, 1.15], "Ga15": [8.01, 6.52, 3.33], "Ga16": [10.08, 4.19, 5.67], "Ga17": [5.25, 7.58, 8.38], "Ga18": [0.63, 6.13, 3.08], "Ga19": [3.73, 9.44, 6.24], "Ga20": [4.33, 2.37, 3.46], "Ga21": [3.18, 7.29, 1.44], "Ga22": [5.77, 1.2, 5.47], "Ga23": [9.52, 2.74, 8.77], "Ga24": [3.07, 5.84, 9.56], "Ga25": [6.02, 7.25, 0.77], "Ga26": [4.87, 4.76, 6.8], "Ga27": [2.9, 10.19, 8.76], "Ga28": [0.58, 1.2, -0.06], "Ga29": [8.49, 0.08, 9.2], "Ga30": [8.65, 1.69, 1.49], "Ga31": [2.4, 0.4, 1.94], "Ga32": [0.32, 1.85, 3.88], "Ga33": [8.45, 7.88, 9.49], "Ga34": [7.88, 5.08, 9.71], "Ga35": [0.38, 5.89, -0.16], "Ga36": [10.35, 8.97, 1.28], "Ga37": [7.83, 6.4, 6.58], "Ga38": [0.29, 7.05, 6.09], "Ga39": [1.63, 9.01, 3.83], "Ga40": [1.24, 3.59, 8.26], "Ga41": [2.48, 4.13, 1.76], "O42": [3.3, 8.77, 4.62], "O43": [4.2, 0.75, 2.54], "O44": [6.68, 0.57, 9.2], "O45": [1.09, 10.23, 9.18], "O46": [3.31, 4.25, 0.1], "O47": [1.93, 6.86, 0.17], "O48": [5.47, 10.03, 6.07], "O49": [6.59, 7.87, 9.62], "O50": [7.78, 3.4, 8.97], "O51": [6.71, 4.86, 6.34], "O52": [6.95, 1.89, 6.66], "O53": [4.81, 3.92, 2.36], "O54": [4.06, 1.87, 5.28], "O55": [8.02, 7.46, 4.92], "O56": [10.19, 2.4, 2.28], "O57": [9.59, 5.05, 0.06], "O58": [0.23, 2.86, 9.76], "O59": [0.67, 10.34, 1.18], "O60": [6.36, 7.61, 6.83], "O61": [7.96, 3.42, 1.56], "O62": [9.43, 1.32, -0.16], "O63": [10.18, 0.94, 4.99], "O64": [4.86, 3.08, 7.71], "O65": [0.5, 3.53, 4.64], "O66": [2.97, 9.03, 2.12], "O67": [3.84, 8.72, 7.99], "O68": [7.64, 7.46, 1.82], "O69": [0.21, 8.63, 5.06], "O70": [11.5, 7.93, 2.47], "O71": [10.33, 7.66, 10.18], "O72": [4.34, 5.92, 8.11], "O73": [3.88, 0.43, 10.1], "O74": [8.68, 3.15, 5.12], "O75": [9.2, 9.07, 8.25], "O76": [1.01, 7.71, 7.57], "O77": [4.12, 4.98, 5.07], "O78": [0.69, 4.83, 1.65], "O79": [2.37, 3.75, 6.66], "O80": [9.24, 1.18, 7.84], "O81": [6.21, 2.33, 4.04], "O82": [9.22, -0.9, 2.78], "O83": [6.7, 5.23, 3.6], "O84": [2.81, 5.82, 2.65], "O85": [6.5, 5.37, 0.25], "O86": [10.45, 3.56, 7.34], "O87": [1.27, 6.02, 4.84], "O88": [5.7, 9.27, 1.15], "O89": [4.94, 7.18, 2.47], "O90": [2.6, 3.2, 3.38], "O91": [2.5, 2.25, 8.68], "O92": [1.51, 0.41, 3.61], "O93": [8.66, 9.34, 0.27], "O94": [6.35, 9.35, 3.68], "O95": [9.68, 5.94, 6.08], "O96": [2.8, 0.35, 7.02], "O97": [7.14, 0.73, 1.64], "O98": [4.34, 7.11, -0.1], "O99": [8.36, 6.29, 8.43], "O100": [9.62, 5.59, 3.08], "O101": [5.41, 2.44, 10.53], "O102": [2.17, 1.97, 0.94], "O103": [1.34, 5.28, 8.9], "O104": [8.18, 10.11, 5.59], "W105": [7.49, 9.39, 2.06]}}, "gap_in_hse06_ev": 3.75, "gap_in_r2scan_ev": 2.52, "levels": [{"charges": "+3/+2", "above_valence_edge_in_hse06_ev": 2.83, "below_conduction_edge_in_hse06_ev": 0.92, "above_valence_edge_in_r2scan_ev": 2.1}, {"charges": "+2/+1", "above_valence_edge_in_hse06_ev": 3.48, "below_conduction_edge_in_hse06_ev": 0.27, "above_valence_edge_in_r2scan_ev": 2.64}, {"charges": "+1/0", "above_valence_edge_in_hse06_ev": 3.65, "below_conduction_edge_in_hse06_ev": 0.1, "above_valence_edge_in_r2scan_ev": 2.53}, {"charges": "0/−1", "above_valence_edge_in_hse06_ev": 4.18, "below_conduction_edge_in_hse06_ev": -0.43, "above_valence_edge_in_r2scan_ev": 3.32, "notes_on_hse06": ["Here it lies above the conduction edge, so charge −1 is at best metastable."]}], "vertical_levels": [{"from_charge": "+3", "to_charge": "+2", "above_valence_edge_in_hse06_ev": 3.89, "below_conduction_edge_in_hse06_ev": -0.14, "notes_on_hse06": ["Here it lies within the conduction band."]}, {"from_charge": "+2", "to_charge": "+3", "above_valence_edge_in_hse06_ev": 1.7, "below_conduction_edge_in_hse06_ev": 2.05}, {"from_charge": "+1", "to_charge": "+2", "above_valence_edge_in_hse06_ev": 2.09, "below_conduction_edge_in_hse06_ev": 1.66}, {"from_charge": "0", "to_charge": "+1", "above_valence_edge_in_hse06_ev": 1.91, "below_conduction_edge_in_hse06_ev": 1.84}, {"from_charge": "−1", "to_charge": "0", "above_valence_edge_in_hse06_ev": 2.48, "below_conduction_edge_in_hse06_ev": 1.28}], "u_by_charge_in_hse06_ev": {"+2": 0.65, "+1": 0.17, "0": 0.53}, "states_in_hse06": [{"charge": "+3", "unpaired_electrons": 0, "lowest_of_the_charges_tried_at_fermi_levels": "below 2.83 eV", "formation_energy_in_r2scan_ev": -5.34, "correction_included_in_hse06_ev": 1.69, "bonds_of_the_added_W": "O at 1.79, O at 1.84, O at 1.89, O at 1.93, O at 1.98, O at 2.04 Å", "unpaired_electrons_tried_in_either_method": [0], "starts": {"HSE06": 1, "r²SCAN": 7}, "largest_force_ev_per_angstrom": 0.033, "relaxed_positions_of_atoms_that_moved_over_0.15_angstrom": {"Ga4": [-0.01, 8.74, 8.61], "Ga9": [9.69, 9.7, 4.73], "Ga10": [5.65, 0.41, 0.17], "Ga24": [3.27, 5.63, 9.51], "Ga25": [5.88, 7.09, 0.72], "Ga29": [8.43, 0.17, 9.08], "Ga33": [8.31, 7.89, 9.43], "Ga36": [11.35, 8.59, 0.96], "O47": [1.61, 7.23, 0.45], "O48": [5.47, 10.03, 5.88], "O49": [6.44, 7.79, 9.63], "O62": [9.45, 1.16, -0.17], "O69": [0.26, 8.68, 5.23], "O70": [11.46, 7.96, 2.7], "O71": [10.19, 7.74, 10.12], "O76": [0.89, 7.58, 7.66], "O82": [9.04, -0.96, 2.97], "O86": [10.47, 3.73, 7.41], "O93": [8.28, 9.32, 0.25], "O94": [6.41, 9.25, 3.55], "O98": [4.14, 7.0, -0.06], "O103": [1.48, 5.31, 9.11]}}, {"charge": "+2", "unpaired_electrons": 1, "carriers": "on or beside the defect", "lowest_of_the_charges_tried_at_fermi_levels": "above 2.83 eV and below 3.48 eV", "formation_energy_in_r2scan_ev": -3.24, "correction_included_in_hse06_ev": 0.82, "bonds_of_the_added_W": "O at 1.79, O at 1.91, O at 1.98, O at 2.00, O at 2.06, O at 2.09 Å", "atoms_with_most_spin": [{"atom": "W105", "spin": 0.72}], "unpaired_electrons_tried_in_either_method": [1], "starts": {"HSE06": 1, "r²SCAN": 7}, "largest_force_ev_per_angstrom": 0.027, "relaxed_positions_of_atoms_that_moved_over_0.15_angstrom": {"Ga4": [0.0, 8.75, 8.6], "Ga9": [9.64, 9.68, 4.75], "Ga17": [5.25, 7.59, 8.22], "Ga24": [3.28, 5.64, 9.52], "Ga25": [5.91, 7.13, 0.72], "Ga36": [11.35, 8.58, 0.96], "Ga39": [1.6, 9.07, 3.97], "O47": [1.63, 7.21, 0.48], "O49": [6.44, 7.79, 9.59], "O69": [0.24, 8.67, 5.24], "O70": [11.47, 7.96, 2.72], "O71": [10.22, 7.73, 10.11], "O76": [0.91, 7.58, 7.66], "O82": [9.04, -0.93, 2.99], "O86": [10.47, 3.71, 7.42], "O93": [8.3, 9.36, 0.15], "O98": [4.15, 7.0, -0.04], "O103": [1.49, 5.31, 9.1], "W105": [7.63, 9.37, 1.94]}}, {"charge": "+1", "unpaired_electrons": 2, "carriers": "on or beside the defect", "lowest_of_the_charges_tried_at_fermi_levels": "above 3.48 eV and below 3.65 eV", "formation_energy_in_r2scan_ev": -0.6, "correction_included_in_hse06_ev": 0.31, "bonds_of_the_added_W": "O at 1.95, O at 1.97, O at 2.02, O at 2.04, O at 2.06, O at 2.07 Å", "atoms_with_most_spin": [{"atom": "W105", "spin": 1.46}, {"atom": "O82", "spin": 0.12, "from_the_added_atom_angstrom": 2.1, "bonds": "Ga at 1.83, Ga at 1.94, W at 2.06 Å"}], "other_minima": [{"uncorrected_energy_over_this_in_hse06_ev": 0.47, "unpaired_electrons": 0}], "unpaired_electrons_tried_in_either_method": [0, 2], "starts": {"HSE06": 2, "r²SCAN": 14}, "largest_force_ev_per_angstrom": 0.004}, {"charge": "0", "unpaired_electrons": 1, "carriers": "on or beside the defect", "lowest_of_the_charges_tried_at_fermi_levels": "above 3.65 eV", "formation_energy_in_r2scan_ev": 1.93, "bonds_of_the_added_W": "O at 1.93, O at 1.98, O at 2.02, O at 2.05, O at 2.08, O at 2.13 Å", "atoms_with_most_spin": [{"atom": "W105", "spin": 0.8}], "other_minima": [{"uncorrected_energy_over_this_in_hse06_ev": 0.26, "unpaired_electrons": 1}, {"uncorrected_energy_over_this_in_hse06_ev": 0.57, "unpaired_electrons": 3, "carriers": "some away from the defect"}], "unpaired_electrons_tried_in_either_method": [1, 3], "starts": {"HSE06": 3, "r²SCAN": 12}, "largest_force_ev_per_angstrom": 0.017, "relaxed_positions_of_atoms_that_moved_over_0.15_angstrom": {"Ga10": [5.62, 0.31, 0.05], "Ga14": [6.26, 3.64, 1.11], "Ga30": [8.73, 1.46, 1.75], "Ga36": [10.44, 8.86, 1.33], "O56": [10.38, 2.44, 2.2], "O61": [8.0, 3.25, 1.64], "O70": [11.64, 7.86, 2.49], "O82": [9.28, -1.42, 2.89], "O97": [6.8, 0.86, 1.36], "O101": [5.38, 2.52, 10.3], "W105": [7.55, 9.69, 2.02]}}, {"charge": "−1", "unpaired_electrons": 0, "carriers": "on or beside the defect", "formation_energy_in_r2scan_ev": 5.25, "correction_included_in_hse06_ev": -0.01, "bonds_of_the_added_W": "O at 1.89, O at 2.03, O at 2.04, O at 2.06, O at 2.10, O at 2.20, Ga at 2.63 Å", "other_minima": [{"uncorrected_energy_over_this_in_hse06_ev": 0.35, "unpaired_electrons": 2, "carriers": "some away from the defect"}, {"uncorrected_energy_over_this_in_hse06_ev": 0.88, "unpaired_electrons": 4, "carriers": "some away from the defect"}], "unpaired_electrons_tried_in_either_method": [0, 2, 4], "starts": {"HSE06": 3, "r²SCAN": 13}, "largest_force_ev_per_angstrom": 0.014, "relaxed_positions_of_atoms_that_moved_over_0.15_angstrom": {"Ga6": [4.91, 9.54, 2.62], "Ga9": [9.27, 9.53, 4.3], "Ga10": [5.81, 0.41, 0.07], "Ga32": [0.13, 1.76, 3.86], "Ga36": [10.38, 8.84, 1.46], "Ga39": [1.39, 9.07, 4.11], "O42": [2.87, 8.5, 4.92], "O44": [6.64, 0.6, 8.98], "O48": [5.26, 9.95, 5.71], "O55": [7.88, 7.39, 4.95], "O56": [10.31, 2.54, 2.19], "O63": [10.07, 0.75, 4.94], "O65": [0.5, 3.36, 4.74], "O66": [3.19, 9.09, 2.1], "O69": [-0.12, 8.54, 5.07], "O70": [11.72, 7.96, 2.56], "O82": [8.97, 0.36, 2.64], "O87": [1.17, 5.91, 4.9], "O88": [5.92, 9.24, 1.05], "O93": [8.4, 9.41, 0.05], "O94": [6.49, 9.3, 3.52], "O97": [7.03, 0.8, 1.41], "O104": [8.01, 10.08, 5.6], "W105": [7.89, 9.47, 2.01]}}]}